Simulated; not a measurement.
{"reaction": "Ti(OMe)3(OEt) → Ti(OH)(OMe)3 + C2H4", "what": "Loss of an alkene from OEt in ethoxotrimethoxotitanium, in the gas", "ligands": {"OMe": "methoxo", "OEt": "ethoxo", "OH": "hydroxo"}, "about": "Each species is calculated as one uncharged molecule in vacuum, in its lowest form found, whatever its form in a real solid, liquid or vapour. Molecules are chosen to fill series, and some have never been made.", "series": ["Loss of an alkene from OEt in M(OMe)3(OEt), in the gas", "Loss of an alkene from X in Ti(OMe)3X, in the gas", "Loss of an alkene from OEt in Ti(OEt)Z3, in the gas"], "method": {"program": "The DFT code, in Gaussian basis sets, with all electrons and scalar relativity (X2C).", "structures": "Shapes, conformers and spins were searched with the learned potential OrbMol-v2. The lowest few of each spin were then relaxed in PBE0-D3(BJ), which also gave the harmonic vibrations. That used x2c-TZVPPall on C and H, and the energies' basis on other atoms.", "energies": "Single points on those structures, each with a search for lower electronic states, in x2c-TZVPPall (quadruple zeta from K on) with added diffuse functions, and with no counterpoise correction. Open shells are unrestricted, and so is a singlet where that lowers it. Each species has the spin that is lowest in ωB97M-V, which is the main method. ωB97M(2) is a double hybrid.", "CCSD(T)": "On restricted Hartree–Fock orbitals, in x2c-TZVPPall, plus MP2's change on going to x2c-QZVPPall with added diffuse functions. Hf to Hg instead have cc-pwCVTZ-PP and cc-pwCVQZ-PP, with core potentials. The valence is correlated, with any shells just under it, and the rest is frozen. It isn't extrapolated to a complete basis.", "thermal_terms": "An ideal gas at 1 bar, of rigid rotors with PBE0-D3(BJ)'s unscaled harmonic vibrations. The entropy of modes under about 100 cm⁻¹ is damped by Grimme's formula. Only one conformer counts, so entropies and free energies of floppy molecules are rough. All the methods share these terms, and the spin–orbit shift.", "charges_and_bond_orders": "Intrinsic charges and spin populations come from the DFT code's own form of intrinsic atomic orbitals, and bond orders are Wiberg–Mayer indices in similar orbitals.", "spin_orbit_coupling": "Only degenerate radicals' first-order lowering is counted, from their PBE0 orbitals, or for a free atom from the DFT code's built-in PBE atom."}, "check_against_measurements": "This kind of step is unchecked, as the check had no such case. On 16 measured enthalpies of reductive elimination (of H2, CH4, SiH4 or a halogen, mostly from groups 13 and 14), ωB97M-V is off by a mean of 11 kJ/mol (3.7%), and passes the marks that were set beforehand.", "check_of_the_search": "Of 139 random reactions that were searched again, with 2.5 times the effort and other random starts, 0 of 263 species and 2 of 32 saddles came out over 4 kJ/mol lower. The largest fall in a barrier was 41 kJ/mol (13%). The reaction enthalpies moved by a mean of 0.1 kJ/mol (0.04%). That leaves out 1 whose repeat hadn't ended.", "products_less_reactants": {"enthalpy_at_298_K_kJ_per_mol": {"ωB97M-V": 63.1, "PBE0-D3(BJ)": 78.2, "r²SCAN-D4": 72.1, "ωB97M(2)": 67.1, "CCSD(T)": 62.8}, "agreement": "The 5 values agree on its sign. They span 15 kJ/mol, or 25% of ωB97M-V's.", "its_parts_kJ_per_mol": {"ωB97M-V electronic energy": 76.1, "spin–orbit shift": 0.0, "PBE0-D3(BJ) zero-point energy": -16.6, "heating to 298 K": 3.5}, "PBE0-D3(BJ)_entropy_at_298_K_J_per_mol_K": 165, "ωB97M-V_Gibbs_energy_at_1_bar_kJ_per_mol": {"298 K": 14, "500 K": -22, "700 K": -59}, "D3(BJ)_dispersion's_part_of_PBE0's_value_kJ_per_mol": 10.3}, "barrier": {"path": "One step, in the reactant's spin, in which a hydrogen moves from the alkyl group's second carbon to the ligand's donor atom, whose bond to that group breaks. No other mechanism was searched, and one may be faster.", "search": "It's the lowest found in 48 tries with the learned potential OrbMol-v2, refined in PBE0-D3(BJ). Only the potential's own saddle, which lies close by, was followed downhill to both sides.", "check_against_measurements": "This kind of step is unchecked, as the check had no such case. A check on 9 measured activation energies (of β-hydride elimination from alkyls of B, Al and Ga, and of the decay of SiH4, Si2H6 and GeH4) missed its marks, as only 5 gave a saddle in PBE0. With ωB97M-V added for such saddles, 9 of the same cases give one, and ωB97M-V is off by a mean of 10 kJ/mol (6.3%), and most on Si2H6, whose saddle lies under its products. Its changes between like molecules are 83% off, and too few are clear for a verdict.", "from_the_separate_reactants_to_the_saddle_without_tunnelling": {"enthalpy_at_298_K_kJ_per_mol": {"ωB97M-V": 265.5, "PBE0-D3(BJ)": 262.2, "r²SCAN-D4": 246.9, "ωB97M(2)": 263.3, "CCSD(T)": 266.4}, "agreement": "The 5 values agree on its sign. They span 20 kJ/mol, or 7% of ωB97M-V's.", "its_parts_kJ_per_mol": {"ωB97M-V electronic energy": 287.0, "spin–orbit shift": 0.0, "PBE0-D3(BJ) zero-point energy": -22.1, "heating to 298 K": 0.7}, "PBE0-D3(BJ)_entropy_at_298_K_J_per_mol_K": 9, "ωB97M-V_Gibbs_energy_at_1_bar_kJ_per_mol": {"298 K": 263, "500 K": 261, "700 K": 259}, "D3(BJ)_dispersion's_part_of_PBE0's_value_kJ_per_mol": 1.4}, "saddle_in_PBE0-D3(BJ)": {"imaginary_wavenumber_cm⁻¹": 1938, "breaking": [{"bond": "C–H", "length_Å": 1.363, "order": 0.41}, {"bond": "O–C", "length_Å": 1.932, "order": 0.43}], "forming": [{"bond": "O–H", "length_Å": 1.296, "order": 0.34}], "moving_hydrogen's_intrinsic_charge_e": 0.35, "centre's_intrinsic_charge_e": 1.49, "atoms_Å": "Ti 0.000 0.000 0.000; C 1.960 0.532 2.212; O 0.869 0.778 1.381; H 2.213 -0.534 2.237; H 1.734 0.856 3.233; H 2.840 1.086 1.868; C 1.160 1.577 -2.407; O 0.492 0.699 -1.566; H 1.815 1.027 -3.091; H 1.772 2.284 -1.837; H 0.443 2.148 -3.006; C 0.469 -2.991 -0.585; O 0.352 -1.757 0.038; H -0.500 -3.500 -0.620; H 0.840 -2.884 -1.610; H 1.169 -3.626 -0.032; C -3.310 2.008 1.150; C -2.537 1.085 1.869; O -1.749 0.338 0.271; H -4.367 1.815 1.020; H -2.606 1.309 0.216; H -2.994 3.044 1.127; H -2.960 0.150 2.212; H -1.596 1.370 2.324"}}, "rates": {"method": "Transition-state theory for this one path, with no tunnelling or recrossing. It's capped where the step or its reverse would outrun the collisions of hard spheres 5 Å across. It's the forward rate alone, in the high-pressure limit, so a small molecule at a reactor's pressure can be far slower, and a surface far faster. The rates aren't checked against measurements, and an error of 10 kJ/mol changes one 8-fold at 300 °C. The methods share their entropies, whose error can be tenfold too, and isn't in the spread.", "200 °C": {"log10_of_the_rate_per_s": {"ωB97M-V": -15.9, "PBE0-D3(BJ)": -15.5, "r²SCAN-D4": -13.8, "ωB97M(2)": -15.6, "CCSD(T)": -16.0}, "spread_across_methods_in_powers_of_ten": 2.2, "in_ωB97M-V": {"set_by": "the saddle", "ΔH_kJ_per_mol": 267, "log10_of_the_prefactor_of_exp(−ΔH/RT)_per_s": 13.6}}, "300 °C": {"log10_of_the_rate_per_s": {"ωB97M-V": -10.6, "PBE0-D3(BJ)": -10.3, "r²SCAN-D4": -8.9, "ωB97M(2)": -10.4, "CCSD(T)": -10.7}, "spread_across_methods_in_powers_of_ten": 1.8, "in_ωB97M-V": {"set_by": "the saddle", "ΔH_kJ_per_mol": 267, "log10_of_the_prefactor_of_exp(−ΔH/RT)_per_s": 13.7}}, "400 °C": {"log10_of_the_rate_per_s": {"ωB97M-V": -7.0, "PBE0-D3(BJ)": -6.7, "r²SCAN-D4": -5.5, "ωB97M(2)": -6.8, "CCSD(T)": -7.0}, "spread_across_methods_in_powers_of_ten": 1.5, "in_ωB97M-V": {"set_by": "the saddle", "ΔH_kJ_per_mol": 267, "log10_of_the_prefactor_of_exp(−ΔH/RT)_per_s": 13.8}}}, "species": [{"species": "Ti(OMe)3(OEt)", "name": "ethoxotrimethoxotitanium", "formula": "C5H14O4Ti", "spin": "singlet", "starts_relaxed": {"by the learned potential": 48, "by DFT, until clearly higher": 3}, "in_PBE0-D3(BJ)": {"bonds_to_the_centre": [{"ligand": "OMe", "count": 3, "distances_Å": {"Ti–O": 1.793}, "bond_order": 0.97, "relaxed_force_constant_N_per_m": 337, "ligand's_intrinsic_charge_e": -0.37}, {"ligand": "OEt", "count": 1, "distances_Å": {"Ti–O": 1.785}, "bond_order": 0.99, "relaxed_force_constant_N_per_m": 370, "ligand's_intrinsic_charge_e": -0.36}], "angles_degrees": {"O–Ti–O": [107, 109, 110, 111]}, "centre's_charge_e": {"intrinsic": 1.5, "Bader": 2.32}, "dipole_moment_D": 1.9, "highest_filled_level_eV": -7.52, "orbital_gap_eV": 6.87, "zero_point_energy_kJ_per_mol": 512.0, "entropy_at_298_K_J_per_mol_K": 551, "strongest_harmonic_infrared_bands_[cm⁻¹,km/mol]": [[621, 185], [650, 388], [1166, 615], [1189, 1116], [3002, 301]], "atoms_Å": "Ti 0.000 0.000 0.000; C 2.627 0.715 1.318; O 1.419 0.883 0.649; H 3.015 -0.302 1.195; H 2.503 0.911 2.389; H 3.370 1.417 0.927; C -1.633 0.843 -2.396; O -0.587 0.840 -1.478; H -2.606 0.825 -1.892; H -1.574 -0.024 -3.063; H -1.583 1.748 -3.009; C 0.155 -3.037 -0.126; O 0.448 -1.697 -0.353; H 1.032 -3.552 0.279; H -0.671 -3.147 0.586; H -0.127 -3.528 -1.062; C -0.756 0.732 3.424; C -1.832 0.290 2.458; O -1.308 -0.060 1.212; H -1.195 1.003 4.387; H -0.219 1.597 3.032; H -0.035 -0.071 3.590; H -2.567 1.091 2.318; H -2.372 -0.575 2.861"}}, {"species": "Ti(OH)(OMe)3", "name": "hydroxotrimethoxotitanium", "formula": "C3H10O4Ti", "spin": "singlet", "starts_relaxed": {"by the learned potential": 32, "by DFT, until clearly higher": 3}, "in_PBE0-D3(BJ)": {"bonds_to_the_centre": [{"ligand": "OH", "count": 1, "distances_Å": {"Ti–O": 1.821}, "bond_order": 0.93, "relaxed_force_constant_N_per_m": 337, "ligand's_intrinsic_charge_e": -0.43}, {"ligand": "OMe", "count": 3, "distances_Å": {"Ti–O": 1.783}, "bond_order": 0.99, "relaxed_force_constant_N_per_m": 360, "ligand's_intrinsic_charge_e": -0.36}], "angles_degrees": {"O–Ti–O": [107, 108, 110, 111]}, "centre's_charge_e": {"intrinsic": 1.52, "Bader": 2.33}, "dipole_moment_D": 2.09, "highest_filled_level_eV": -7.87, "orbital_gap_eV": 7.12, "zero_point_energy_kJ_per_mol": 361.2, "entropy_at_298_K_J_per_mol_K": 497, "strongest_harmonic_infrared_bands_[cm⁻¹,km/mol]": [[657, 218], [742, 224], [1170, 304], [1192, 858], [3009, 273]], "atoms_Å": "Ti 0.000 0.000 0.000; O -0.150 -1.052 -1.479; H -0.060 -0.801 -2.397; C 0.502 -1.465 2.628; O -0.085 -1.054 1.435; H -0.152 -1.228 3.473; H 1.467 -0.973 2.787; H 0.664 -2.547 2.612; C -2.521 1.631 0.597; O -1.314 1.206 0.052; H -2.763 1.072 1.507; H -2.465 2.694 0.848; H -3.333 1.490 -0.123; C 2.112 2.179 0.011; O 1.534 0.913 -0.013; H 1.347 2.963 0.016; H 2.733 2.294 0.904; H 2.749 2.319 -0.868"}}, {"species": "C2H4", "name": "ethylene", "formula": "C2H4", "smiles": "C=C", "spin": "singlet"}], "run_times": ["search over shapes, conformers and spins, with the learned potential OrbMol-v2, 3 runs (6 to 24 atoms): 14 to 269 s each on 4 vCPUs (AMD EPYC).", "PBE0-D3(BJ) relaxations and vibrations, in the DFT code, 2 runs (18 to 24 atoms): 399 to 540 s each on 8 vCPUs (AMD EPYC).", "single points in four functionals, with PBE0's charges and bond orders, in the DFT code, 3 runs (18 to 24 atoms): 111 to 234 s each on 8 vCPUs (AMD EPYC).", "PBE0-D3(BJ) relaxations and vibrations, in the DFT code (6 atoms): 10 s on 4 vCPUs (AMD EPYC).", "single points in four functionals, with PBE0's charges and bond orders, in the DFT code (6 atoms): 17 s on 4 vCPUs (AMD EPYC).", "CCSD(T) in a triple-zeta basis, and MP2 in a quadruple-zeta one, in the DFT code (24 atoms): 30 s on one H100.", "CCSD(T) in a triple-zeta basis, and MP2 in a quadruple-zeta one, in the DFT code (18 atoms): 495 s on 16 vCPUs (AMD EPYC).", "CCSD(T) in a triple-zeta basis, and MP2 in a quadruple-zeta one, in the DFT code (6 atoms): 5 s on 4 vCPUs (AMD EPYC).", "search for the saddle point, with the learned potential OrbMol-v2 (24 atoms): 939 s on 4 vCPUs (AMD EPYC).", "PBE0-D3(BJ) saddle search and vibrations, in the DFT code (24 atoms): 264 s on 8 vCPUs (AMD EPYC).", "CCSD(T) in a triple-zeta basis, and MP2 in a quadruple-zeta one, in the DFT code (24 atoms): 30 s on one H200."]}